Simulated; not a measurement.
{"title": "Electromigration: the electrons' wind on dissolved In as it jumps into a vacancy of Ir", "method": "Plane-wave PAW DFT, at 570 eV with a Fermi–Dirac smearing of 0.1 eV and no spin–orbit coupling, in a cell of 64 sites at the cold lattice. r²SCAN relaxed this named jump's ends, from shaken starts, and its path, by a nudged elastic band of five images, and searched its start and top for lower electronic states. Other routes through the crystal weren't searched here. On a spline through that band, and with no further relaxation, 9 images (half of them by symmetry) gave self-consistent Hamiltonians on 5×5×5 k-points, which the program projected on s, p and d orbitals on 2×2×2. The highest energy is that of a parabola through the top three. The wind is from our own script, and not from that program. It sets each Hamiltonian into the infinite crystal, solves for the scattered waves at the Fermi level (broadened by 0.06 eV) to all orders, fills them as a current would with one relaxation time for all, and sums their work on the atom and its yielding neighbours. Between images it interpolates the Hamiltonians by a cubic, and takes more points of that wherever the force peaks. PBEsol, RPBE and LAK take the same path, scaled to each one's own volume of the crystal, and start from the same spin state. This is a jump in the bulk, whereas atoms in a thin line mostly move along its boundaries and faces. LAK's energies aren't given.", "our tests": "From cells of 64 sites to ones of 108 or 125, r²SCAN's K changed by 1 to 11% for the own atoms of Al, Cu and Mo, by 9 µΩ·cm (over half of a value near zero) for Rh's, and by 40% for Ni in NiAl. From about 100 sites to twice as many, it changed by 7% for that jump and by 4% for one of Al in CuAl2. Twice as many images changed it by 2% or less for Mn in Cu and Nb in Al3Nb, by 3 and 12 µΩ·cm (17% and nearly all, of values near zero) for Ir in IrAl and Rh in RhSi, and by 6 to 48% for Co in Cu, Rh, Ir, W and Co2Si, whose electronic state seems to switch on the way. A band of 11 images changed it by at most 5% in five crooked jumps, and twice the broadening raised Mo's by 11%. On unrelaxed jumps in PBEsol, a rough second route through the program's own linear response gave the force at the top within about 15% in Cu and Al and 35% in Mo. The single relaxation time is untested, and matters most where electrons and holes nearly cancel.", "lab check": "This method missed its lab check. Against 14 firmly measured effective charges times resistivities, nearly all in noble or simple metals, the main method had the wrong sign in 1 (sodium, whose cold cell distorted), and erred by a factor of 1.7 on average, with a wrong sign counted as tenfold. Against 14 less certain ones it had the wrong sign in 4, and the factor was 3.3. In transition metals its sign was wrong in 3 of 4. Most measurements include the direct force, and laboratories differ severalfold. We found none for Ru, Mo, Rh, Ir, W or a compound.", "host": {"formula": "Ir", "structure": "fcc", "space group": "Fm-3m (225)", "a, b and c in r²SCAN, Å": [3.846, 3.846, 3.846]}, "jump": {"sites": "from the Ir site to another", "length, Å": 2.72, "in units of a, b and c": [0.0, 0.5, 0.5]}, "result": {"about": "K is the current's work over the whole jump, divided by the jump's length, the charge e and the current density. It's negative where the atom is pushed along the electrons' flow, towards the anode, and K over the metal's resistivity is the wind's part of this jump's effective charge Z*. The field's direct force isn't in it. An element's measured Z* combines all the jumps that carry it through the crystal, and a solute's also has the flow of vacancies around it.", "the wind's coefficient K, in µΩ·cm, for a current along the jump": {"r²SCAN": 46, "PBEsol": 46, "RPBE": 46, "LAK": 46}, "K with the Fermi level 0.05 eV lower and higher, in r²SCAN": [47, 45], "direction": "As calculated, with the current along the jump, the wind pushes it against the electrons' flow in each method, and their range is 0% of their mean. K's real sign may be the opposite, since this method often had the wrong sign against the few, uncertain measurements in transition metals.", "the size of its mean force at 10 MA/cm², in r²SCAN, eV/µm": 0.046, "the highest energy over the start, with no current, eV": {"r²SCAN": 0.72, "PBEsol": 0.75, "RPBE": 0.64}, "rates": {"about": "The common logarithm of (kT/h) exp(−E/kT), per second, for this jump once the vacancy is there, with the highest energy as E. The prefactor is assumed, so it may be a power of ten or two off. In our tests, larger cells changed such barriers by up to 7%, or by up to about 2.5 powers of ten at 105 °C.", "105 °C": {"r²SCAN": 3.3, "PBEsol": 2.9, "RPBE": 4.4}, "400 °C": {"r²SCAN": 7.8, "PBEsol": 7.5, "RPBE": 8.4}}}, "along the path, in r²SCAN": {"the atom's progress along the jump at each image, Å": [0.21, 0.48, 0.77, 1.06, 1.36, 1.66, 1.95, 2.24, 2.51], "energy at each image, eV": [0.0, 0.13, 0.4, 0.63, 0.72, 0.63, 0.4, 0.13, 0.0], "K in each stretch between images, µΩ·cm": [81, 60, 43, 37, 37, 43, 60, 81], "its nearest atoms in r²SCAN, Å": {"at the start": ["4 Ir at 2.71", "1 Ir at 2.76", "1 Ir at 2.77", "4 Ir at 2.86", "1 Ir at 2.93"], "at the top": ["4 Ir at 2.54", "4 Ir at 3.03"]}, "the whole defect's resistivity, µΩ·cm per at.%": {"by our script, with Ziman's formula, along the jump": {"at the start": 6.29, "at the middle image": 6.53}}}, "series": ["The electrons' wind on dissolved In in conductors for wiring", "The electrons' wind on atoms that jump 2.72 Å into a vacancy of Ir"], "structures, in r²SCAN": {"crystal": {"primitive vectors, Å": [[0.0, 1.9228, 1.9228], [1.9228, 0.0, 1.9228], [1.9228, 1.9228, 0.0]], "atoms, Å": ["Ir 0 0 0"], "supercell, in primitive vectors": [[4, 0, 0], [0, 4, 0], [0, 0, 4]]}, "the jump's two sites, Å": [[0.0, 0.0, 0.0], [0.0, 1.9228, 1.9228]], "the atom and its nearest at the start, from its first site": ["In 0 0.149 0.149", "Ir -2 -0.006 1.967", "Ir 2 1.968 -0.006", "Ir 2.001 -0.006 1.968", "Ir -2.001 1.968 -0.006", "Ir 0 -1.939 1.962", "Ir 0 1.962 -1.939", "Ir 1.943 0.001 -1.94", "Ir -1.943 -1.94 0.001", "Ir -1.943 0.001 -1.94", "Ir 1.943 -1.941 0.002", "Ir 0 -1.922 -1.922", "Ir 0 0.01 3.824", "Ir 0.001 3.824 0.009", "Ir 3.842 0 0", "Ir -3.842 0 0", "Ir 0 -3.829 -0.004", "Ir 0 -0.004 -3.829"], "the atom and its nearest at the top, from its first site": ["In 0 0.961 0.961", "Ir 2.096 1.977 -0.053", "Ir 2.096 -0.053 1.976", "Ir -2.096 -0.054 1.976", "Ir -2.096 1.976 -0.054", "Ir 0 1.925 -1.908", "Ir 0 -0.002 3.831", "Ir 0 -1.91 1.926", "Ir 0 3.832 -0.003", "Ir -1.905 -1.894 0.004", "Ir -1.905 0.004 -1.894", "Ir -1.905 3.816 1.918", "Ir 1.905 0.004 -1.893", "Ir 1.905 -1.894 0.004", "Ir 1.905 3.816 1.919", "Ir 1.905 1.919 3.817", "Ir -1.905 1.919 3.816", "Ir 0 -1.89 -1.89", "Ir 0 3.813 3.813"]}, "run_times": ["r²SCAN relaxation of the perfect crystal (1 atoms): 4 s on 8 vCPUs (AMD EPYC).", "r²SCAN relaxations and nudged elastic band in the DFT code (63 atoms): 2,539 s on 16 vCPUs (AMD EPYC).", "r²SCAN single points along a jump, with their models in local orbitals, in the DFT code (63 atoms): 1,013 s on 16 vCPUs (Intel Xeon).", "PBEsol stresses of the perfect crystal, for its volume, in the DFT code (1 atoms): 7 s on 8 vCPUs (AMD EPYC).", "PBEsol single points along a jump, with their models in local orbitals, in the DFT code (63 atoms): 835 s on 16 vCPUs (Intel Xeon).", "RPBE stresses of the perfect crystal, for its volume, in the DFT code (1 atoms): 7 s on 8 vCPUs (AMD EPYC).", "RPBE single points along a jump, with their models in local orbitals, in the DFT code (63 atoms): 1,274 s on 16 vCPUs (Intel Xeon).", "LAK stresses of the perfect crystal, for its volume, in the DFT code (1 atoms): 8 s on 8 vCPUs (AMD EPYC).", "LAK single points along a jump, with their models in local orbitals, in the DFT code (63 atoms): 684 s on 16 vCPUs (AMD EPYC 9R45).", "r²SCAN residual resistivity in the DFT code (63 atoms): 108 s on 16 vCPUs (AMD EPYC)."]}